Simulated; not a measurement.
{"formula": "Zr5Fe4Co", "space_group": "P4/mmm", "property": "magnetic moments under pressure", "method": {"name": "r²SCAN, from cells of slightly less and more volume with the shape and atoms relaxed, at 0 K", "program": "dft", "known_error": "In our tests of r²SCAN on three strongly magnetic metals, the net moment's fall with pressure was within 12% of the measured one in two of them, but three times too small in YFe₂, and in 29 crystals whose d ln m/d ln V was 1 or more, another meta-GGA found no magnetic order in half, and typically differed by a factor of two in the rest."}, "notes": ["The remaining notes are on the crystal's structure and ground state.", "r²SCAN puts the magnetic metals Cr, Fe and Co too low in energy beside many of their compounds, so one that has been made can seem unstable, most of all where that element is among its competing phases.", "r²SCAN can give a metal moments that are too large, or that the real one lacks, and can choose the wrong order."], "caution": "The crystal's structure or ground state is in some doubt; see the notes after the results.", "structure": {"cell": {"a": 3.179, "c": 16.032}, "sites": [["Zr", "1a", 0, 0, 0], ["Zr", "2g", 0, 0, 0.199], ["Zr", "2g", 0, 0, 0.3979], ["Fe", "2h", 0.5, 0.5, 0.1002], ["Fe", "2h", 0.5, 0.5, 0.3005], ["Co", "1d", 0.5, 0.5, 0.5]], "relaxed_in": "r²SCAN", "starting_structure": "a calculated one from the Alexandria database"}, "values": {"log_moment_slope_with_log_volume": 2.51, "hydrostatic_bulk_modulus_GPa": 132}, "ground_state": {"method": "r²SCAN", "program": "dft", "energy_above_hull_meV_per_atom": 97, "magnetic_order": "antiferromagnetic", "kind_of_order_is_decided_in_this_method": false}, "notes_on_the_results": {"notes": ["With 2% less and more volume (steps of 0.02 in ln V), and the shape and atoms relaxed, in the same magnetic order, the pressure changes by +2.78 and −2.51 GPa, which is a bulk modulus of 132 GPa. Each 1% of volume changes a by 0.33% and c by 0.34%.", "The integral of the spin density's size, which is 0.89 μB per atom, changes by −4.90% when squeezed and by +5.16% when stretched, so d ln m/d ln V is 2.51.", "The remaining notes are on the crystal's structure and ground state.", "The magnetic order is undecided, since the lowest states are too close to rank with confidence.", "In its magnetic order, a distortion strains the crystal by up to 0.9%, which is averaged out in the structure that is given."]}, "run_times": {"this_property": ["r²SCAN relaxation in a fixed cell, 6 runs (20 atoms, 256 k-points, spin-polarised): from 66 s (2 steps) to 4.6 min (3 steps) on 16 vCPUs, summing to 14 min."]}}